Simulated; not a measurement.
{"formula": "CaLa2Au2", "space_group": "P4/mbm", "property": "Mössbauer parameters", "of": {"nucleus": "197Au"}, "method": {"name": "r²SCAN", "program": "dft", "known_error": "Those of linear gold(I) were 11 to 38% too small, and those of square-planar gold(III) up to 1.9 mm/s off, most of all where the measured one is near zero."}, "notes": ["Spin–orbit coupling is left out, which can move the gradients at and beside Au. In our tests it moved some heavy elements' by next to nothing, and Bi's in Bi₂Se₃ by over half.", "The line was fitted to shifts from −1.47 to +2.45 mm/s, so one outside that range may be further off."], "values": {"sites": {"Au": {"isomer_shift_mm_per_s": null, "quadrupole_splitting_mm_per_s": 2.07, "Vzz_1e21_V_per_m2": 19.2, "asymmetry": 0.31, "Vzz_axis": "along c"}}}, "structure": {"cell": {"a": 8.48, "c": 4.03}, "sites": [["Ca", "2a", 0, 0, 0], ["La", "4h", 0.1603, 0.6603, 0.5], ["Au", "4g", 0.3645, 0.8645, 0]], "relaxed_in": "r²SCAN", "starting_structure": "a calculated one from the Open Quantum Materials Database"}, "ground_state": {"method": "r²SCAN", "program": "dft", "energy_above_hull_meV_per_atom": 6, "magnetic_order": "none"}, "notes_on_the_results": {"notes": ["The parameters are for atoms at rest. Velocities are for the γ ray of 77.3 keV. The splitting has the sign of eQVzz, for the ground level's tabulated quadrupole moment Q of +547 mb (Stone, IAEA, INDC(NDS)-0833, 2021).", "At Au the isomer shift comes out as +7.15 mm/s.", "By Löwdin's projections in the DFT code, Au's d orbitals hold 9.58 electrons, and dxy + dx²−y² − (dxz + dyz)/2 − dz² is 0.00, with z along the axis of Vzz. These counts move charge from anions to cations, so they compare only between sites with like neighbours, and to about 0.03 electron. A positive imbalance makes Vzz more positive, but uneven p orbitals, which aren't counted, often outweigh it.", "The isomer shift is against a source in Pt, from the density at the nucleus by a straight line that is fitted to the measured shifts of 12 sites. It misses those by nearly a fifth of their range, so the shift isn't given as a value."]}, "run_times": {"this_property": ["r²SCAN single point with electric field gradients (10 atoms, 1,372 k-points): 4.0 min on 4 vCPUs (Intel Xeon).", "r²SCAN single point with electric field gradients on a coarser k-mesh as a check (10 atoms, 648 k-points): 43 s on 4 vCPUs (Intel Xeon).", "r²SCAN single point (10 atoms, 300 k-points): 40 s on 4 vCPUs (AMD EPYC).", "Together these used 22 vCPU-minutes."]}}